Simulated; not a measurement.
{"formula": "HfNi12Ga3", "space_group": "P4/mmm", "property": "magnetic ground state among collinear orders", "method": {"name": "r²SCAN", "program": "dft", "known_error": "On metals of V to Ni other than oxides and halides in our tests, it told rightly whether a magnet has a net moment or is an antiferromagnet in 82 of 96, made strong magnets' net moments 14% too large on average, and gave moments to 13 of 22 that have no magnetic order. Its competing phases and elements may have used any of our builds. Put on one zero, their energies agreed within 0.13 meV per atom in nine of ten, but about one magnetic run in fifty ended in another state."}, "notes": ["The moments are spins alone, and a site's is that within a sphere whose radius is about 0.4 of its atom's shortest bond.", "A label such as Ni2 counts that element's sites, in the structure's order.", "The values with spin–orbit coupling rest on a further run, with no atom moved and the spins started along c. All the others leave it out.", "Moments that are too large can reverse the polarisation's sign, as they do in iron.", "In our tests r²SCAN made most magnetic metals' net moments too large, a few by over half. A weak moment can be several times too large, and even a large one may not be real."], "caution": "Some of these results are doubtful; see the notes after them.", "values": {"magnetic_order": "ferromagnetic", "kind_of_order_is_decided_in_this_method": false, "net_moment_μB_per_formula_unit": 2.6, "magnetisation_T": 0.17, "site_moments_μB": {"Hf": -0.04, "Ni2": 0.38, "Ni3": 0.35, "Ni4": 0.17, "Ni5": 0.36}, "spin_polarisation_at_fermi_level_percent": -69, "with_spin_orbit": {"sizes_of_spin_moments_μB": {"Ni": {"from": 0.01, "to": 0.36}}, "net_spin_moment_μB_per_formula_unit": 2.31}, "without_it_on_the_same_k_points": {"sizes_of_spin_moments_μB": {"Ni": {"from": 0.01, "to": 0.36}}, "net_spin_moment_μB_per_formula_unit": 2.31}, "list_of_orders": [{"order": "parallel spins", "energy_meV_per_magnetic_atom": 0}, {"order": "spins opposed in all of the Ni4–Ni4 pairs at 3.79 Å", "energy_meV_per_magnetic_atom": 1.5}, {"order": "no moments", "energy_meV_per_magnetic_atom": 28}]}, "structure": {"cell": {"a": 3.598, "c": 14.157}, "sites": [["Hf", "1a", 0, 0, 0], ["Ni", "1c", 0.5, 0.5, 0], ["Ni", "1d", 0.5, 0.5, 0.5], ["Ni", "2h", 0.5, 0.5, 0.2554], ["Ni", "4i", 0, 0.5, 0.1339], ["Ni", "4i", 0, 0.5, 0.3774], ["Ga", "1b", 0, 0, 0.5], ["Ga", "2g", 0, 0, 0.2562]], "relaxed_in": "r²SCAN", "starting_structure": "a calculated one from the Materials Project"}, "ground_state": {"method": "r²SCAN", "program": "dft", "energy_above_hull_meV_per_atom": 4}, "notes_on_the_results": {"notes": ["By their coarse meshes of k-points, the list's energies can be several meV off.", "The polarisation is averaged over about 0.1 eV, and is negative since it favours the minority spin.", "The magnetic order is undecided, since the lowest states are too close to rank with confidence. One of them has opposed spins and no net moment, and the values are for another.", "This is the lowest state found from ten collinear starts. The list's distances and energies, per magnetic atom, are from rougher runs with fewer k-points, on the structure relaxed from parallel spins. With the full k-points, and relaxed only where that promised a gain, the best other state lies 1.0 meV per magnetic atom higher. The atoms that count as magnetic here are 7/12 of the Ni."]}}